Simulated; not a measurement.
{"property": "segregation of a dopant, solute or vacancy to a planar fault", "host": "Ru", "host_structure": "fcc", "fault": "intrinsic stacking fault on (1 1 1)", "guest": "Ge on a site of Ru", "series": ["Guests on sites of Ru at the intrinsic stacking fault on (1 1 1) in fcc Ru"], "definition": "A segregation energy is that of the cell with the guest at a site, less that with it at the reference, 12.0 Å from the fault's middle. A negative one means that the fault binds the guest.", "method": "r²SCAN in VASP 6.6.1, with plane waves and PAW, in a fixed periodic cell of 132 sites, in which the faults lie 24 Å apart and the guest 9.3 Å from its images. The learned potential PET-MAD, which knows no charge, relaxed 15 starts, with the guest or its neighbours pushed off each site. r²SCAN relaxed every atom, from each ideal site, with no shake to break a start's symmetry. It took the PAW files Ru and Ge_d, and our own optimiser moved the atoms. Any Bader charges are critic2's, on VASP's grid, and any moments are within the PAW spheres. The plane waves had a cutoff of 390 eV, with Gaussian smearing of 0.2 eV, and energies are taken to zero width. It was relaxed on 4×4×1 k-points, and its energy is on 7×7×2. Each final structure was run with and without spin, on the coarser mesh, and the lower state kept. PBEsol and RPBE repeated the main sites as single points on r²SCAN's structures, at 390 and 390 eV. The structures were scaled by 0.993 for PBEsol and 1.009 for RPBE, which brings the pure host to that functional's own volume. There is no spin–orbit coupling, and no vibration or temperature. Neighbours are listed out to 3.27 Å, or to 1.22 times the nearest one's distance if that is more. The clean fault's and the perfect crystal's values are from smaller cells, with their own meshes and cutoffs.", "known_errors": "No segregation energy has been checked directly. The changes that they imply in an intrinsic fault's energy missed their check against four measured alloys of Cu and Ag, with 5 to 10% of solute: all fell, as measured, but the median error was 75% (8 mJ/m²), and the three of Cu fell too far. Wider or longer cells, or denser k-meshes, moved the energies of ten substitutional solutes in nonmagnetic elemental metals by 0.005 eV (5%) on average, and at most by 0.02. Larger cells weren't tried in compounds. A search with three times the starts and no symmetry changed one of 13 cases drawn at random, none of them an interstitial, by over 0.01 eV. That was Ni in TiN, by 0.06, which can leave its site in several directions. A metal's expansion is an estimate, corrected by the finer mesh's stress and a guessed stiffness, and can differ by 0.05 Å from its relaxed structure's. Any checks and tests that are quoted were made in another program, our DFT code, on like cells. On six nonmagnetic solutes in metals, the two programs' segregation energies differed on average by 0.005 eV (6%) in r²SCAN, and 0.006 (9%) in PBEsol and RPBE.", "doubts": ["Some of these results are doubtful; see the notes after them."], "segregation_energy_on_the_site_nearest_the_fault's_middle_eV": {"r2SCAN": 0.437, "PBEsol": 0.433, "RPBE": 0.421}, "agreement": "The methods agree on the sign. They span 0.016, or 4% of their mean size.", "lowest_site_near_the_fault": {"height_ang": -5.43, "segregation_energy_eV": {"r2SCAN": -0.053, "PBEsol": -0.056, "RPBE": -0.051}}, "sites": [{"height_ang": -1.05, "segregation_energy_eV": {"r2SCAN": 0.437, "PBEsol": 0.433, "RPBE": 0.421}, "r2SCAN": {"without_the_guest": {"stacking": "hexagonal", "neighbours_ang": "3 Ru at 2.614, 3 Ru at 2.658, 6 Ru at 2.677"}, "neighbours_ang": "3 Ru at 2.677, 9 Ru at 2.689", "move_off_the_site_ang": 0.07, "bader_charge_e": 0.2, "segregation_on_the_coarser_mesh_eV": 0.5}}, {"height_ang": -3.22, "segregation_energy_eV": {"r2SCAN": 0.147, "PBEsol": 0.143, "RPBE": 0.138}, "r2SCAN": {"without_the_guest": {"stacking": "cubic", "neighbours_ang": "3 Ru at 2.658, 6 Ru at 2.677, 3 Ru at 2.696"}, "neighbours_ang": "3 Ru at 2.687, 9 Ru at 2.725", "move_off_the_site_ang": 0.07, "bader_charge_e": 0.2, "segregation_on_the_coarser_mesh_eV": 0.23}}, {"height_ang": -5.43, "segregation_energy_eV": {"r2SCAN": -0.053, "PBEsol": -0.056, "RPBE": -0.051}, "r2SCAN": {"without_the_guest": {"stacking": "cubic", "neighbours_ang": "3 Ru at 2.666, 6 Ru at 2.677, 3 Ru at 2.696"}, "neighbours_ang": "9 Ru at 2.721, 3 Ru at 2.738", "move_off_the_site_ang": 0.01, "bader_charge_e": 0.2, "segregation_on_the_coarser_mesh_eV": -0.03}}, {"height_ang": -9.79, "segregation_energy_eV": {"r2SCAN": -0.043}, "r2SCAN": {"without_the_guest": {"stacking": "cubic", "neighbours_ang": "9 Ru at 2.676, 3 Ru at 2.682"}, "neighbours_ang": "9 Ru at 2.723, 3 Ru at 2.727", "move_off_the_site_ang": 0.0, "bader_charge_e": 0.2, "segregation_on_the_coarser_mesh_eV": -0.045}}, {"height_ang": -11.97, "role": "the reference", "stands_at_eV": 0.0, "r2SCAN": {"without_the_guest": {"stacking": "cubic", "neighbours_ang": "12 Ru at 2.676"}, "neighbours_ang": "6 Ru at 2.718, 6 Ru at 2.726", "move_off_the_site_ang": 0.0, "bader_charge_e": 0.2}}], "change_in_the_fault's_energy_for_each_percent_of_those_sites_mJ_per_m2": {"about": "It's an estimate for dilute guests spread at random, with no segregation. One part sums the energies on the 6 atomic planes of Ru nearest the fault, and is uncertain by about 6.7, from the reference alone. The other is from the fault's own stress, as each per cent changes the lattice by +0.034%, taken as alike along all axes.", "r2SCAN": 25.0, "its_parts": {"from_the_sites": 27.4, "from_the_lattice": -2.4}}, "relaxation_volume_at_the_reference_from_the_cell's_pressure_r2SCAN_ang3": 1.4, "clean_fault_r2SCAN": {"energy_mJ_per_m2": -605, "expansion_along_the_normal_ang": -0.1, "volume_for_each_site_ang3": 13.51}, "perfect_crystal_r2SCAN": {"space_group": "Fm-3m (225)", "unstrained_cell_to_which_the_indices_refer": {"a_ang": 3.786, "b_ang": 3.786, "c_ang": 3.786, "alpha": 90.0, "beta": 90.0, "gamma": 90.0}, "bulk_modulus_at_fixed_shape_and_sites_GPa": 333}, "structures_r2SCAN": {"about": "The atoms are those nearest the guest, in Å from it, with z along the fault's normal.", "cell_ang": [[8.031, -4.637, 0.0], [0.0, 9.273, 0.0], [0.0, 0.0, 23.945]], "at_a_height_of_-1.05_ang": ["Ge 0.000 0.000 0.000", "Ru 1.378 0.796 -2.153", "Ru 0.000 -1.591 -2.153", "Ru -1.378 0.796 -2.153", "Ru 1.333 2.333 0.064", "Ru 2.687 -0.012 0.064", "Ru -1.354 -2.321 0.064", "Ru 1.354 -2.321 0.064", "Ru -2.687 -0.012 0.064", "Ru -1.333 2.333 0.064", "Ru 1.334 0.770 2.208", "Ru 0.000 -1.540 2.208", "Ru -1.334 0.770 2.208", "Ru -2.677 -1.546 -2.095", "Ru 2.677 -1.546 -2.095", "Ru 0.000 3.091 -2.095", "Ru -2.678 -1.546 2.181", "Ru 2.678 -1.546 2.181", "Ru 0.000 3.093 2.181", "Ru 0.000 0.000 4.311", "Ru -1.331 -0.768 -4.310", "Ru 0.000 1.537 -4.310", "Ru 1.331 -0.768 -4.310", "Ru 2.681 3.079 -2.098", "Ru 4.007 0.782 -2.098", "Ru -1.326 -3.861 -2.098", "Ru 1.326 -3.861 -2.098", "Ru -4.007 0.782 -2.098", "Ru -2.681 3.079 -2.098", "Ru 1.338 -3.864 2.178"], "at_the_reference": ["Ge 0.000 0.000 0.000", "Ru 1.359 2.354 0.000", "Ru 2.718 0.000 0.000", "Ru -1.359 -2.354 0.000", "Ru 1.359 -2.354 0.000", "Ru -2.718 0.000 0.000", "Ru -1.359 2.354 0.000", "Ru 1.366 0.789 -2.224", "Ru -1.366 -0.789 2.224", "Ru 1.366 -0.789 2.224", "Ru 0.000 -1.578 -2.224", "Ru 0.000 1.578 2.224", "Ru -1.366 0.789 -2.224", "Ru 2.669 1.541 2.177", "Ru -2.669 -1.541 -2.177", "Ru 0.000 -3.082 2.177", "Ru 2.669 -1.541 -2.177", "Ru -2.669 1.541 2.177", "Ru 0.000 3.082 -2.177", "Ru -4.006 -0.779 2.190", "Ru 2.677 3.080 -2.190", "Ru -2.677 -3.080 2.190", "Ru 4.006 0.779 -2.190", "Ru -1.329 -3.859 -2.190", "Ru 2.677 -3.080 2.190", "Ru 1.329 -3.859 -2.190", "Ru 4.006 -0.779 2.190", "Ru -4.006 0.779 -2.190", "Ru -1.329 3.859 2.190", "Ru -2.677 3.080 -2.190"]}, "notes_on_the_results": {"doubts": ["The two farthest sites differ by 0.043 eV, or 10% of the largest energy near the fault, so the reference is that uncertain."]}, "run_times": ["r²SCAN relaxation of the perfect crystal, in VASP (1 atoms): 294 s on 16 vCPUs (AMD EPYC).", "r²SCAN relaxation of a fault, with single points of it and of the perfect crystal, in VASP (11 atoms): 1,839 s on 32 vCPUs (AMD EPYC).", "a search of a guest's sites and forms on the learned potential PET-MAD (132 atoms): 75 s on 16 vCPUs (AMD EPYC).", "r²SCAN runs of the wide cell without a guest, in VASP, 2 runs (132 atoms): 3,295 to 8,462 s each on 32 vCPUs (AMD EPYC).", "r²SCAN relaxation and single point of a guest at one site, in VASP, 5 runs (132 atoms): 5,701 to 8,547 s each on 32 vCPUs (AMD EPYC).", "PBEsol search for the perfect crystal's volume, in VASP (1 atoms): 49 s on 16 vCPUs (AMD EPYC).", "PBEsol single points on r²SCAN's structures, in VASP, 4 runs (132 atoms): 3,065 to 3,833 s each on 32 vCPUs (AMD EPYC, Intel Xeon).", "RPBE search for the perfect crystal's volume, in VASP (1 atoms): 65 s on 16 vCPUs (AMD EPYC).", "RPBE single points on r²SCAN's structures, in VASP, 4 runs (132 atoms): 3,343 to 4,941 s each on 32 vCPUs (AMD EPYC, Intel Xeon)."]}